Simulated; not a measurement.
{"property": "adsorption energy", "adsorbate": "Cl", "adsorbate_name": "chlorine atom", "adsorbate_formula": "Cl", "surface": "bare bixbyite Y₂O₃(111)", "series": ["Adsorption of single atoms on bare bixbyite Y₂O₃(111), changing the element", "Adsorption of Cl on bare oxides, changing the oxide", "Adsorption of Cl on bixbyite Y₂O₃(111), changing how the surface is ended"], "definition": "The energy of the slab with one adsorbate, less those of the relaxed clean slab and the free adsorbate, so that a negative one means binding. It has no zero-point, thermal or spin–orbit term.", "method": "Plane-wave PAW DFT, with a dipole correction and Gaussian smearing of 0.01 eV, extrapolated to none. r²SCAN+rVV10 relaxed the slabs at a cutoff of 570 eV with the Γ point. rev-vdW-DF2, RPBE-D3 and HSE06-D3 are self-consistent single points on those structures, at 510 eV. D3 is the dftd3 library's, with zero damping for RPBE and Becke–Johnson damping for HSE06. The free adsorbate is in a box, at Γ. The DFT code's cutoffs are the middle of a smooth edge, and its single points have its search for lower electronic states. Its runs with the adsorbate are spin-polarised, with the total moment held. This state may have a partly filled band, so it and the clean slab also had single points with a Γ-centred 3×3 mesh. Those move its energy in r²SCAN+rVV10 only by 0.00 eV, and the first mesh's values are kept.", "slab": "The slab was cut from the bulk crystal, with 3 trilayers, of which the lowest is held. Its back is bare and relaxed. Its cell has 72 O and 48 Y, and one adsorbate on one side, which is 0.52 per nm².", "search": "The learned potential PET-MAD with D3 proposed poses from 64 starts and 8 further moves. DFT took a few steps in 6 trials, and went on to relax 3. The search didn't look for reactions with the surface or for sites beneath it, which may lie lower. Starts were put in contact, so a barrier may lie between the gas and a structure here.", "known_errors": "Against 25 measured energies of small molecules on bare MgO, TiO₂ and ZnO, r²SCAN+rVV10 passed our check. It missed them by 0.12 eV on average (20% of their mean), always binding too strongly, and changes between like cases by 0.08 eV (23%). The other methods' errors in the energies were 9% in rev-vdW-DF2, 17% in RPBE-D3, 24% in HSE06-D3 and 19% in ωB97M-V. None of those adsorbates had Cl, so this case counts as unchecked. In 76 adsorptions of molecules on silicon and, less often, its oxide and nitride, mostly weak ones, the mean differences from our values corrected to CCSD(T) were 8% (0.05 eV) for r²SCAN+rVV10, 10% for rev-vdW-DF2, 12% for ωB97M-V, 15% for RPBE-D3 and 17% for HSE06-D3. In 70 random cases, two searches that were at least as thorough as this one differed by over 0.05 eV in five (by up to 1.2 eV, or about 50%), and in a sixth only one of them found a minimum with the molecule whole. So a lower structure is missed in a few per cent or more. In 25 cases, 1.3 to 2 times the area moved the energy by 0.02 eV on average (1%), and 0.19 at most. In 27 cases on nine crystalline faces, a slab half as thick again moved it by 0.01 eV on average (1%) and 0.08 at most, but on rutile TiO₂(110) the thickness moved it by up to 0.3 eV (12%).", "doubts": ["Some of these results are doubtful; see the notes after them."], "adsorption_energy_eV": {"r²SCAN+rVV10": -2.84, "rev-vdW-DF2": -2.68, "RPBE-D3": -2.48, "HSE06-D3": -2.67}, "the_same_from_half_of_Cl2_eV": {"r²SCAN+rVV10": -1.53, "rev-vdW-DF2": -1.27, "RPBE-D3": -1.19, "HSE06-D3": -1.35}, "in_r²SCAN+rVV10": {"geometry": {"about": "A bond here is a distance within 0.4 Å of the sum of two covalent radii, or 0.3 Å with H.", "binding": "It is bonded to 3 Y of the surface.", "bonds_to_the_surface": {"adsorbate Cl to surface Y (which had bonds to 5 O)": {"ang": [2.84, 2.91, 3.02], "bond_index_ICOBI": [0.33, 0.31, 0.25]}}, "height_of_its_lowest_Cl_over_the_outermost_O_ang": 0.88, "largest_move_in_the_slab_but_for_H_ang": {"Y": 0.24}, "shortest_distance_to_its_periodic_images_ang": 14.97}, "parts_of_the_energy_eV": {"straining_the_slab": 1.37, "joining_the_two_in_those_shapes": -4.21}, "rVV10's_term_within_the_whole_eV": -0.15, "bader_charges_e": {"net_on_the_adsorbate's_atoms": -0.82, "at_its_closest_bonds_before_and_after": {"surface Y (which had bonds to 5 O)": [2.18, 2.22]}}, "shift_of_the_vacuum_level_on_adsorption_eV": 0.22, "moments_muB": {"free_adsorbate": 1.0, "clean_slab": 0.0, "slab_with_the_adsorbate": 1.0, "of_which_on_the_adsorbate_by_hirshfeld": 0.0, "largest_on_an_atom_of_the_slab": {"O": 0.7}}, "vibrations": {"about": "Harmonic and unscaled. The slab is fixed but for atoms bonded to the adsorbate (unless 6.5 or more times as heavy as their partner), so some modes are partly the slab's. The zero-point change is with all of it fixed. The adsorbed list has only modes with over 12% of their kinetic energy on the adsorbate. Modes against the surface are rough, and those under 100 cm⁻¹ aren't listed.", "adsorbed_per_cm": [217], "change_of_zero_point_energy_on_adsorption_eV": 0.03}, "structure": {"about": "In Å, from the slab's nearest atom, with z along the outward normal.", "cell_ang": [[14.966, 0.0, 0.0], [-7.483, 12.961, 0.0], [0.0, 0.0, 25.0]], "adsorbate": ["Cl 2.09 -0.99 1.65"], "nearest_atoms_of_the_slab": ["Y 0.00 0.00 0.00", "Y 2.11 -3.26 -0.17", "Y 3.90 0.30 -0.39", "O 3.96 -1.90 -0.74", "O 0.41 -1.92 -0.96", "O 1.81 0.86 -1.05", "O 0.13 2.19 0.79", "O 3.86 2.42 0.27", "O -1.86 -1.09 0.46", "O 3.81 -4.53 0.29"]}}, "orbital_levels_from_the_vacuum_eV": {"about": "A thin slab's edges differ from a thick crystal's, and may be those of either face. An empty level within 1.2 eV of the vacuum is left out.", "r²SCAN+rVV10": {"clean_slab_over_the_whole_zone": {"highest_filled": -5.7, "lowest_empty": -2.19}, "free_adsorbate": {"highest_filled": -8.41, "lowest_empty": -7.13}, "with_the_adsorbate_on_the_mesh": {"highest_filled": -5.91, "lowest_empty": -5.62, "shares_of_those_on_the_adsorbate": [0.0, 0.0]}}, "HSE06": {"clean_slab_over_the_whole_zone": {"highest_filled": -6.37, "lowest_empty": -1.99}, "free_adsorbate": {"highest_filled": -9.18, "lowest_empty": -6.64}, "with_the_adsorbate_on_the_mesh": {"highest_filled": -6.53, "lowest_empty": -5.15, "shares_of_those_on_the_adsorbate": [0.0, 0.0]}}}, "notes_on_the_results": {"doubts": ["With the adsorbate the slab has little or no gap in r²SCAN+rVV10, so the energy may depend more than usual on the cell, the mesh and the functional."]}, "runs_below": "They are those on the slab with its adsorbate, and any that ran out of memory. The references' had like inputs, and are left out with their warnings. The first steps were stopped after six on purpose, which the DFT code can call a failure.", "run_times": ["search for poses with the learned potential PET-MAD-S 1.6.0 and D3 (121 atoms): 638 s on 16 vCPUs (AMD EPYC).", "r²SCAN+rVV10 first steps from several poses in the DFT code, 2 runs (121 atoms): 701 to 1,803 s each on 8 vCPUs (Intel Xeon).", "r²SCAN+rVV10 relaxation, 3 runs (121 atoms): 259 to 514 s each on 8 vCPUs (AMD EPYC).", "run in the DFT code that needed more memory: 169 s on 8 vCPUs (AMD EPYC).", "r²SCAN+rVV10 forces at displaced structures, for vibrations, in the DFT code (121 atoms): 951 s on 16 vCPUs (AMD EPYC).", "r²SCAN+rVV10 single point (121 atoms): 610 s on 8 vCPUs (AMD EPYC).", "rev-vdW-DF2 and RPBE single points (121 atoms): 349 s on 8 vCPUs (AMD EPYC).", "HSE06 single point (121 atoms): 35 s on one H200.", "r²SCAN+rVV10 single point (121 atoms): 259 s on 32 vCPUs (AMD EPYC)."]}